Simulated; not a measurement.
{"formula": "Ac4Ir2S", "space_group": "R-3m", "property": "relaxed structure and formation energy", "method": {"name": "r²SCAN+rVV10", "program": "our DFT code", "known_error": "On layered crystals in our tests, it missed measured formation enthalpies by 0.08 eV per atom and volumes by 1.9% on average."}, "notes": ["A learned potential took the relaxation's first steps, and DFT finished it. No distortion of lower symmetry was looked for, except any that an order of spins or orbitals brings, so the crystal may be unstable against one.", "The values with spin–orbit coupling rest on a further run, with no atom moved. All the others leave it out. In our tests on six compounds, our DFT code and VASP differed by 0.01 eV per atom on average in the coupling's effect on the formation energy.", "The hull is built from a list of measured and predicted phases of these elements, in the same method. Most of those were relaxed by a learned potential and then loosely by DFT, which in a few left the potential's cell as it was.", "In our tests the cohesive energies of 22 transition metals missed by 0.4 eV per atom on average, and a compound carries its elements' errors in proportion.", "A label such as Ac1 counts that element's sites, in the structure's order.", "The formation energy is relative to fcc Ac, fcc Ir and orthorhombic S₈.", "Our list of phases has no other structure of this formula, so none was compared.", "Actinium has no stable isotope, so this crystal is radioactive."], "caution": "Some of these results are doubtful; see the notes after them.", "structure": {"cell": {"a": 4.328, "c": 42.174}, "sites": [["Ac", "6c", 0, 0, 0.1235], ["Ac", "6c", 0, 0, 0.2867], ["Ir", "6c", 0, 0, 0.421], ["S", "3a", 0, 0, 0]], "relaxed_in": "r²SCAN+rVV10", "before_relaxation": {"source": "a calculated one from the Alexandria database", "space_group": "R-3m", "cell": {"a": 4.359, "c": 42.538}, "sites": [["Ac", "6c", 0, 0, 0.1232], ["Ac", "6c", 0, 0, 0.2868], ["Ir", "6c", 0, 0, 0.4207], ["S", "3a", 0, 0, 0]]}}, "values": {"formation_energy_eV_per_atom": -1.133, "energy_above_hull_meV_per_atom": 0, "cohesive_energy_eV_per_atom": 5.94, "band_gap_eV": 0.0, "states_at_fermi_level_per_eV_per_atom": 0.15, "unenhanced_sommerfeld_coefficient_mJ_per_K2_per_mol_of_atoms": 0.34, "density_g_per_cm3": 9.65, "volume_Å3_per_atom": 32.58, "magnetic_order": "none", "formation_energy_with_spin_orbit_eV_per_atom": -1.1, "band_gap_with_spin_orbit_eV": 0.0, "states_at_fermi_level_with_spin_orbit_per_eV_per_atom": 0.16, "dimensions_of_bonding": 2, "is_polar": false, "nearest_neighbours_Å": {"Ac–Ir": 2.92, "Ac–S": 3.18}, "neighbours": {"Ac1": "3 Ir at 2.92 Å", "Ac2": "3 Ir at 3.04 Å and 3 S at 3.18 Å", "Ir": "6 Ac (3 at 2.92 and 3 at 3.04 Å) [octahedron, angles 87 to 96°]", "S": "6 Ac at 3.18 Å [SAc₆ octahedron, angles 86 to 94°]"}, "lowest_mixture_of_other_formulas": [{"formula": "Ac5Ir3", "space_group": "C2/c", "share_of_atoms": 0.571, "formation_energy_eV_per_atom": -0.621, "structure_is_by_analogy": true}, {"formula": "Ac3IrS2", "space_group": "Fddd", "share_of_atoms": 0.429, "formation_energy_eV_per_atom": -1.781, "structure_is_from": "Alexandria"}], "energy_above_that_mixture_meV_per_atom": -14}, "notes_on_the_results": {"notes": ["The states at the Fermi level are averaged over about 0.1 eV. Its bands overlap so little that this average may be what gives it most of them, so they and the Sommerfeld coefficient are only rough.", "Through its 3 S, Ac2 shares edges with 3 Ac, and corners with 9 Ac (Ac–S–Ac 86 to 180°). That count leaves out Ir.", "The strongest bonds, judged by their lengths, form layers, and the shortest contact between those is Ac–Ac at 4.42 Å.", "No lower state came from starting with parallel spins.", "Any gap is under 0.05 eV, as the valence and conduction bands touch or nearly do. They are at most 0.01 eV apart.", "With spin–orbit coupling it has no gap, as the valence and conduction bands touch. Without it there is none, as they touch.", "Its bands, in r²SCAN+rVV10, touch or overlap only slightly, and that functional can close a real gap."]}, "run_times": {"relaxation_and_ground_state": ["The learned potential PET-MAD, first guess at the structure, which DFT may not use (7 atoms): 8 s on 4 vCPUs (Intel Xeon).", "Our DFT code, r²SCAN+rVV10 single point, 5 runs (7 atoms): from 15 s (128 k-points, light settings) to 53 s (128 k-points, spin-polarised, light settings) on 4 vCPUs (Intel Xeon), summing to 3.2 min.", "Our DFT code, r²SCAN+rVV10 relaxation (7 atoms, 100 k-points, 9 steps): 5.0 min on 4 vCPUs (Intel Xeon).", "Our DFT code, r²SCAN+rVV10 relaxation (7 atoms, 196 k-points, 4 steps): 86 s on 16 vCPUs (Intel Xeon).", "Our DFT code, r²SCAN+rVV10 single point with band energies, 2 runs (7 atoms, 256 k-points): 21 s (bands at 113 k-points) and 46 s (bands at 341 k-points) on 16 vCPUs (Intel Xeon).", "Our DFT code, r²SCAN+rVV10 single point with band energies, 2 runs (7 atoms, 256 k-points): 31 s (bands at 24 k-points) and 43 s (bands at 31 k-points) on 4 vCPUs (Intel Xeon).", "Our DFT code, r²SCAN+rVV10 single point with density of states (7 atoms, 100 k-points, 800-point k-mesh for the density of states): 22 s on 16 vCPUs (Intel Xeon).", "Our DFT code, r²SCAN+rVV10+SOC single point with density of states (7 atoms, 100 k-points, 800-point k-mesh for the density of states): 2.0 min on 16 vCPUs (Intel Xeon).", "Our DFT code, r²SCAN+rVV10+SOC single point with band energies (7 atoms, 100 k-points, bands at 12 k-points): 53 s on 16 vCPUs (Intel Xeon).", "Together these used 2.2 vCPU-hours."]}}